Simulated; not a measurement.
{"formula": "Zr2CoP", "space_group": "P2_1/m", "property": "plasma frequency and Fermi velocity", "method": {"name": "r²SCAN", "program": "The DFT code and BoltzTraP2 26.3.1", "known_error": "In our tests on 28 metals, its plasma frequencies missed the measured ones by 13% in the median and were mostly too high, most of all in the magnets Fe and FeSn, at 1.7 and 2.6 times the measured."}, "notes": ["BoltzTraP2 interpolated the bands from 1122 irreducible k-points. The sums over the Fermi surface are at 300 K, without spin–orbit coupling, averaged over magnetic domains. The plasma frequency is Drude's, unscreened. All electrons are taken to have one mean free path λ, which isn't calculated. Correlations that make electrons heavier are left out.", "These are the figures of the magnetic order that is given, and can change much with that order.", "The remaining notes are on the crystal's structure and ground state.", "r²SCAN puts the magnetic metals Cr, Fe and Co too low in energy beside many of their compounds, so one that has been made can seem unstable, most of all where that element is among its competing phases."], "caution": "Some of these results are doubtful; see the notes after them.", "values": {"plasma_frequency_eV": 2.3, "rms_fermi_velocity_1e5_m_per_s": 2.25, "resistivity_times_mean_free_path_1e-16_ohm_m2": 22.5, "lowest_plasma_frequency_eV": 1.98, "highest_plasma_frequency_eV": 2.46, "resistivity_times_mean_free_path_along_best_axis_1e-16_ohm_m2": 20.0, "resistivity_times_mean_free_path_along_worst_axis_1e-16_ohm_m2": 29.1}, "structure": {"cell": {"a": 5.245, "b": 3.633, "c": 7.455, "beta": 109.99}, "sites": [["Zr", "2e", 0.2051, 0.25, 0.4199], ["Zr", "2e", 0.7247, 0.25, 0.936], ["Co", "2e", 0.1414, 0.25, 0.7888], ["P", "2e", 0.6408, 0.25, 0.2887]], "relaxed_in": "r²SCAN", "starting_structure": "a calculated one from the Materials Project"}, "ground_state": {"method": "r²SCAN", "program": "dft", "energy_above_hull_meV_per_atom": 12, "magnetic_order": "antiferromagnetic"}, "notes_on_the_results": {"notes": ["The plasma frequency is 2.46 eV at 30° from the normal to the bc plane, 2.43 along b and 1.98 at 30° from c, with a root mean square of 2.30.", "The resistivity times λ is 20.0 × 10⁻¹⁶ Ω m² at 25° from the normal to the bc plane, 20.4 along b and 29.1 at 25° from c, with a harmonic mean of 22.5.", "These figures aren't quite converged: between the two densest k-meshes that were used, the lowest, the middle and the highest plasma frequency differ by 0.07, 0.13 and 0.13 eV, and their root mean square by 5%.", "The remaining notes are on the crystal's structure and ground state.", "DFT often gives a metal weak moments that the real one lacks, so this one's may not be real."]}, "run_times": {"this_property": ["r²SCAN single point with band energies, 7 runs (16 atoms, 384 k-points, spin-polarised): from 2.5 min (bands at 374 k-points) to 4.7 min (bands at 397 k-points) on 16 vCPUs, summing to 27 min.", "BoltzTraP2, band interpolation and Boltzmann transport, 3 runs (16 atoms, 18 bands): from 4 s (146 irreducible k-points) to 8 s (1,122 irreducible k-points) on 4 vCPUs (Intel Xeon), summing to 16 s.", "Together these used 7.2 vCPU-hours."]}}